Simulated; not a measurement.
{"formula": "C6H6N2O2", "space_group": "P2_1/c", "property": "refractive index and optical absorption", "method": {"name": "r²SCAN+rVV10 by independent particles, moved to HSE06's gap, without excitons, local fields, phonons or spin–orbit coupling", "program": "dft", "known_error": "In our tests on three crystals of molecules or rare-gas atoms the refractive index was 6 to 9% too high, partly because their relaxed cells are denser than the measured ones."}, "notes": ["Local fields, which are strong in a molecule or a molecular ion, would lower the index most along its bonds, and can halve the birefringence, though they hardly changed a carbonate's.", "The onsets rest on HSE06's gap, which is too narrow in such crystals, and leave out excitons, which lower a real edge and so take back much of that error, or reverse it. In our two tests, that gap lay 0.3 and 0.4 eV above the measured edge of absorption.", "Coordinates of k are in the reciprocal axes of the conventional cell."], "caution": "The crystal's structure or ground state is in some doubt; see the notes after the results.", "structure": {"cell": {"a": 8.363, "b": 5.967, "c": 14.078, "beta": 122.7}, "sites": [["C", "4e", 0.0359, 0.2006, 0.1804], ["C", "4e", 0.0539, 0.7299, 0.6089], ["C", "4e", 0.1194, 0.1154, 0.9401], ["C", "4e", 0.1276, 0.6015, 0.4047], ["C", "4e", 0.2119, 0.0855, 0.2332], ["C", "4e", 0.2169, 0.6317, 0.6943], ["H", "4e", 0.031, 0.1327, 0.7092], ["H", "4e", 0.0587, 0.6055, 0.0786], ["H", "4e", 0.2624, 0.6881, 0.4435], ["H", "4e", 0.3515, 0.7194, 0.7336], ["H", "4e", 0.3756, 0.1642, 0.8451], ["H", "4e", 0.4943, 0.0873, 0.3592], ["O", "4e", 0.2762, 0.085, 0.5554], ["O", "4e", 0.4407, 0.1194, 0.0719], ["N", "4e", 0.2871, 0.2204, 0.0268], ["N", "4e", 0.3719, 0.1777, 0.3188]], "relaxed_in": "r²SCAN+rVV10", "starting_structure": "a measured one from the Crystallography Open Database"}, "values": {"refractive_index_at_long_wavelengths": 2.02, "electronic_permittivity": 4.08, "refractive_index_at_589_nm": 2.31, "refractive_index_at_589_nm_by_polarisation": {"at 19° from c": 1.58, "along b": 2.18, "at 52° from a": 2.96}, "birefringence_at_long_wavelengths": 0.876, "birefringence_at_589_nm": 1.377, "abbe_number": null, "onset_of_direct_absorption_at_1_per_μm_eV": 2.65, "onset_above_band_gap_eV": 0.13, "onset_of_direct_absorption_at_10_per_μm_eV": 2.83, "direct_absorption_at_589_nm_per_μm": 0, "efficiency_of_an_ideal_solar_cell_0.5_μm_thick_by_direct_absorption_percent": 8.5}, "ground_state": {"method": "r²SCAN+rVV10", "program": "dft", "energy_above_hull_meV_per_atom": 375, "magnetic_order": "none"}, "notes_on_the_results": {"notes": ["Every transition is moved up by 0.67 eV, which makes the least direct gap 2.65 eV, as in HSE06. The band gap in HSE06 is 2.52 eV, and without phonons nothing is absorbed between the two.", "The transition across r²SCAN+rVV10's least direct gap, at a point near k = (0.33, 0.21, −0.73), is weak: its Kane energy 2|p|²/m is 0.10 eV, as a mean over polarisations. The first transition at that point whose mean Kane energy is 1 eV or more lies 0.35 eV higher.", "Some polarisation reaches 1 per μm at 2.65 eV, and at 2.95 eV all of them do, a spread of 0.31 eV. The first polarisation lies at 48° from a and the last at 21° from c, 85° apart.", "Up to 10 eV, the mean ε₂, smoothed by 0.1 eV, has 6 peaks, of which the lowest in energy and the most prominent are 15 at 3.0 eV, 2.7 at 5.4 eV, 2.8 at 5.9 eV and 1.9 at 7.4 eV.", "The mean index rises by 0.4872 from 656 to 486 nm, for an Abbe number of 2.7, which doesn't count, since the crystal absorbs at or near those wavelengths.", "Sunlight (AM1.5G) offers 5.9 mA/cm² above the band gap of 2.52 eV, of which a film 500 nm thick on a mirror, with no reflection at its front, absorbs 4.2 by direct transitions. With only the radiative loss of a perfect absorber with that gap, a film's efficiency would be 8.5%.", "The remaining notes are on the crystal's structure and ground state.", "Its volume ends 8% smaller than in the measured structure from which it began. The calculation leaves out thermal and zero-point expansion.", "Another structure of this formula, a measured one (COD 2006588) in space group P2_1/c too, made of separate C₆H₆O₂N₂ molecules whose atoms are bonded differently, lies 217 meV per atom below the crystal.", "In our tests on crystals of molecules, so narrow a gap in r²SCAN+rVV10 was typically 25 to 40% narrower than HSE06's, which may itself be too narrow."]}, "run_times": {"this_property": ["HSE06 single point with band energies (64 atoms, 18 k-points, bands at 7 k-points): 36 s on 32 vCPUs (Intel Xeon).", "r²SCAN+rVV10 single point with independent-particle optics (64 atoms, 32 k-points, 16-point k-mesh for the optics, 252 bands, k·p interpolation between the k-points): 51 s on 16 vCPUs (Intel Xeon).", "r²SCAN+rVV10 single point with independent-particle optics (64 atoms, 32 k-points, 1 k-point for the optics, 82 empty bands): 43 s on 16 vCPUs (Intel Xeon).", "Together these used 44 vCPU-minutes."]}}